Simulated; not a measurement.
{"what": "Modifying a surface, as before an etch: added HCl, on bare anatase TiO₂(101)", "coverage": "2 HCl molecules in the cell, which is 1.7 per nm², or 1/3 for each (1×1) cell of the unreconstructed face", "series": "The coverage changes, through 1, 2, 3, 4, 6 and 9 in the cell.", "method": "Plane-wave PAW DFT in our DFT code, with a smooth cutoff centred on 570 eV, a Γ-centred 2×2 mesh, a dipole correction, and Gaussian smearing of 0.02 eV, extrapolated to zero. Slabs and gases were relaxed in r²SCAN+rVV10. RPBE, rev-vdW-DF2 and HSE06 are single points on the r²SCAN+rVV10 structures and lattice, and of those only rev-vdW-DF2 has dispersion. The cell keeps the untreated lattice, so a modified layer can be strained. Energies have no zero-point, thermal or spin–orbit terms, and none is a barrier. Each slab's energy had a search for lower electronic states, spin-polarised ones included (a lighter one in HSE06). Each gas is the lowest of a few shapes, in each functional's own lowest spin, which needn't be the measured ground state.", "starting_surface": "Ti₄₈O₉₆, over 116.0 Å². The slab was cut from the bulk crystal, with 4 corrugated layers, of which the lowest is held. Its back is bare and relaxed.", "search": "Basin hopping with short anneals, on the learned potentials PET-MAD-XS and PET-MAD-S (1.6), which have no spin, tried 5,618 structures, with the added atoms on the surface, in its bonds and beneath it. The lowest structures with other added elements were also tried here, first on a learned potential. The surface's own atoms could move, but none was added or lost. A structure didn't count if a molecule had come off (but for a hydride that hydrogen bonds hold), if two like added atoms had bonded, if one lay among the held atoms, or if it stood over 6 Å above the starting top. DFT calculated 16 of them and relaxed 11, with PET-MAD-S choosing the optimiser's steps. The lowest in this cell needn't be the real surface's form, nor one that it can reach.", "known_errors": "This surface's values haven't been checked against measurements. On elemental metals, r²SCAN+rVV10 overbound 14 measured adatoms by a mean 12% of their bonds (0.41 eV), and RPBE erred by 5%. Against nine measured enthalpies of reactions among main-group gases, the bare electronic energies were off by a mean 2% (0.16 eV) in r²SCAN+rVV10, 8% in RPBE, 5% in rev-vdW-DF2 and 2% in HSE06. Against four of tungsten's fluorides, which also lack spin–orbit coupling, r²SCAN+rVV10 overbound by a mean 7% (0.9 eV). Removal energies haven't been checked against measurements, and aren't etch rates. They can jump by several eV between coverages, with how well the hole heals. Of about 1,600 whose remaining atoms another calculation also reached, a fifth were over 10% lower with the rest in its lowest known form. RPBE's removal energies can be far below the others'. In one test each on Si, TiN and HfO₂, relaxing the slabs in RPBE at its own volume raised them by 1, 5 and 19% (up to 0.65 eV), which closed under a fifth of that difference. A second search, twice as hard and from another seed, ended over 0.05 eV a cell above or below the first in 3 of 78 plain overlayers, and in 33 of 76 rebuilt layers. Those 33 differed by a median 3% of the mean reaction energy (0.04 eV), and four by over 10%. On the same structures and one k-point, VASP differed from our DFT code by a mean 0.7% in both 173 reaction energies (0.01 eV) and 100 removal energies (0.03 eV).", "lowest_structure_in_r²SCAN+rVV10": "The added atoms lie on the surface, and break none of its back bonds. Still whole: 0 of the 2 HCl.", "reaction_energies_eV (negative is downhill)": [{"reaction": "HCl(g) → HCl(surface, split or whole)", "mean_from_the_starting_surface": {"r²SCAN+rVV10": -1.19, "RPBE": -0.45, "rev-vdW-DF2": -0.98, "HSE06": -0.93}, "methods_on_its_sign": "they agree", "mean_from_1_to_2_in_the_cell": {"r²SCAN+rVV10": -1.3, "RPBE": -0.47, "rev-vdW-DF2": -1.06, "HSE06": -1.07}}], "taking_off_an_atom": {"about": "The energy to take one atom of the surface into the gas, alone or with ligands from within 5 Å. PET-MAD-S ranked up to 12 unlike atoms that have enough within that reach, mostly with only their own and the nearest others, and DFT relaxed what the easiest of those left behind. That had no further search, so each value is an upper bound on its reaction's energy in this cell. A lone atom was taken from a modified site. Bonds and moves are net changes, since a like atom can drop into the hole. Only these products were tried.", "from_this_surface": [{"leaves_as": "H₂O(g)", "its_unpaired_electrons_in_r²SCAN+rVV10": 0, "energy_eV": {"r²SCAN+rVV10": 2.15, "RPBE": 1.06, "rev-vdW-DF2": 1.81, "HSE06": 1.9}, "methods_on_the_sign": "they agree", "bonds_cut": {"Ti–O": 3, "O–H": 2}, "net_bonds_gained_by_the_rest": {"Ti–Cl": 2}, "its_ligands": "It had none of its 2 ligands, and took 2 from other atoms.", "atoms_tried": 3, "largest_move_of_the_rest_Å": 2.14, "with_the_rest_in_its_lowest_known_form": {"about": "Another calculation reached a lower structure of the remaining atoms, as the surface with O replaced by 2 Cl (1 in the cell). Getting there from this one may take several hops, which weren't calculated.", "energy_eV": {"r²SCAN+rVV10": 1.36, "RPBE": 0.52, "rev-vdW-DF2": 1.11, "HSE06": 1.15}}}]}, "the_modified_layer": {"about": "All in r²SCAN+rVV10, as means over each group. For the surface's own atoms, two numbers are the values before and after the modification. Bonds are judged by distance. A back bond joins two of the starting surface's atoms, other than H and terminal groups, and counts as broken once it's 25% longer or another atom has gone into it. ICOHP (more negative for a stronger covalent bond, and not a bond energy) and the bond order ICOBI come from our DFT code's own, still provisional projection, and compare only between bonds of the same elements. Bader's charges are left out where their basins are in doubt. Löwdin's depend on the projection, and show only trends.", "added_atoms": [{"atoms": "2 Cl, bonded to 1 Ti", "height_over_those_Å": 2.18, "Bader_charge_e": -0.59, "Löwdin_charge_e": -0.37, "Cl–Ti": {"length_Å": 2.291, "ICOHP_eV": -4.13, "ICOBI": 0.85}}, {"atoms": "2 H, bonded to 1 O", "height_over_those_Å": 0.84, "Bader_charge_e": 0.63, "Löwdin_charge_e": 0.43, "H–O": {"length_Å": 0.967, "ICOHP_eV": -9.22, "ICOBI": 0.76}}], "lowest_and_highest_added_atom_over_the_starting_top_Å": [0.91, 1.56], "mean_distance_to_the_nearest_like_added_atom_Å": {"Cl": 5.39, "H": 5.22}, "the_surface's_atoms": [{"atoms": "2 O, bonded to 1 H of the added atoms", "rise_Å": 0.07, "Bader_charge_e": [-1.04, -1.23], "change_of_Löwdin_charge_e": -0.12, "back_bonds_an_atom": {"before": 2.0, "kept": 2.0}, "kept_back_bonds": {"to": "Ti", "length_Å": [1.829, 1.99], "ICOHP_eV": [-5.92, -3.76], "ICOBI": [0.99, 0.53]}}, {"atoms": "2 Ti, bonded to 1 Cl of the added atoms", "rise_Å": 0.26, "Bader_charge_e": [2.29, 2.34], "change_of_Löwdin_charge_e": -0.03, "back_bonds_an_atom": {"before": 5.0, "kept": 5.0}, "kept_back_bonds": {"to": "O", "length_Å": [1.912, 1.97], "ICOHP_eV": [-4.78, -3.98], "ICOBI": [0.746, 0.59]}}], "broken_back_bonds_in_the_cell": 0}, "levels_eV": {"about": "The edges are the highest filled and lowest empty levels on the mesh, from the vacuum over the top face. The whole slab's are often states of its untreated back. They are a thin slab's, which may be surface states, and aren't the bulk's ionisation energy or electron affinity.", "edges": {"r²SCAN+rVV10": {"before": {"whole_slab": [-7.74, -5.0]}, "after": {"whole_slab": [-8.02, -5.44]}}, "HSE06": {"before": {"whole_slab": [-8.47, -4.59]}, "after": {"whole_slab": [-8.64, -5.06]}}}, "rise_of_the_vacuum_level_over_the_held_atoms'_potential": {"r²SCAN+rVV10": 0.45, "RPBE": 0.47, "rev-vdW-DF2": 0.4, "HSE06": 0.48}}, "other_structures": {"others_that_r²SCAN+rVV10_relaxed_to_within_0.01_to_0.2_eV_a_cell": 2, "some_with_other_sites_or_bonds (which needn't be the next lowest)": [{"r²SCAN+rVV10_energy_above_this_one_eV_a_cell": 0.52, "added_atoms": "2 Cl bonded to 1 Ti; 2 H bonded to 1 O. Broken bonds of the surface's own: 1."}]}, "structure": {"about": "Relaxed in r²SCAN+rVV10, in Cartesian Å, and without its 102 deepest atoms.", "cell": [[11.325, 0.0, 0.0], [0.0, 10.247, 0.0], [0.0, 0.0, 32.0]], "added": ["Cl 0.10 5.37 16.37", "Cl 1.78 0.25 16.36", "H 1.44 3.13 15.71", "H 0.45 8.25 15.71"], "others": ["O 0.08 7.95 14.87", "O 1.81 2.82 14.87", "O 5.66 2.68 14.80", "O 7.55 7.80 14.80", "O 9.45 2.71 14.77", "O 3.75 7.83 14.77", "Ti 11.32 6.06 14.18", "Ti 1.89 0.94 14.18", "O 5.66 5.68 14.17", "O 7.55 0.55 14.17", "O 9.40 5.71 14.08", "O 3.81 0.59 14.08", "O 11.28 0.62 14.01", "O 1.93 5.74 14.01", "Ti 7.53 6.20 13.93", "Ti 5.68 1.08 13.93", "Ti 9.41 1.10 13.92", "Ti 3.80 6.23 13.92", "Ti 5.66 3.84 13.38", "Ti 7.55 8.97 13.38", "O 9.42 9.36 13.37", "O 3.79 4.24 13.37", "O 7.54 4.24 13.37", "O 5.67 9.36 13.37", "O 11.32 4.32 13.36", "O 1.89 9.44 13.36", "Ti 9.41 3.88 13.34", "Ti 3.80 9.00 13.34", "Ti 11.29 9.05 13.24", "Ti 1.91 3.92 13.24", "O 11.29 7.20 12.55", "O 1.92 2.08 12.55", "O 5.71 2.02 12.42", "O 7.50 7.14 12.42", "O 9.36 2.03 12.41", "O 3.85 7.15 12.41", "O 1.89 4.27 11.36", "O 11.32 9.39 11.36", "O 5.66 4.25 11.34", "O 7.55 9.37 11.34", "O 9.43 4.25 11.33", "O 3.78 9.37 11.33"]}, "run_times": ["r²SCAN+rVV10 relaxation of the starting surface in our DFT code, with other functionals' single points (144 atoms): 764 s on 16 vCPUs (AMD EPYC).", "r²SCAN+rVV10 relaxations of a gas in our DFT code, with other functionals' single points, 2 runs (2 to 3 atoms): 291 to 800 s each on 8 vCPUs (AMD EPYC).", "relaxations with the treatment undone, on the learned potential PET-MAD-S (1.6): 48 s on 16 vCPUs (Intel Xeon).", "HSE06 single points in our DFT code, from r²SCAN+rVV10's states (144 atoms): 64 s on one H100.", "basin hopping on the learned potentials PET-MAD-XS and PET-MAD-S (1.6), 2 runs (148 atoms): 2,351 to 2,900 s each on 16 vCPUs (AMD EPYC).", "r²SCAN+rVV10 relaxations of a coverage's candidates in our DFT code, with other functionals' single points (148 atoms): 2,626 s on 16 vCPUs (AMD EPYC).", "relaxations with a learned potential, and not DFT (148 atoms): 2 s on one shared H100.", "r²SCAN+rVV10 relaxations of the surfaces that products leave behind, in our DFT code, with other functionals' single points (145 atoms): 1,505 s on 16 vCPUs (AMD EPYC).", "HSE06 single points in our DFT code, from r²SCAN+rVV10's states (148 atoms): 92 s on one H200."]}